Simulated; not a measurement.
{"film": "amorphous Ga₂O₃", "defect": "an oxygen vacancy", "method": "Plane-wave PAW DFT in VASP 6.6.1, with the potentials In_d, Ga_d_GW, Zn, O and H, at 450 eV, in a periodic amorphous cell of about 72 metal atoms, made self-consistent at the one k-point (¼, ¼, ¼). Each run begins with a rough one in PBEsol, which in a charged cell gives a BRMIX warning, as it starts from neutral atoms. Every run is a single point at a structure that r²SCAN relaxed in our DFT code, in a cell that a learned potential had quenched. A defect's structure is a minimum from a search about one site. It needn't be the lowest there, nor its charge the stable one. The cell has one defect for about 100 O, and a uniform background cancels any charge. Its O are matched to the perfect film's by the least movement, which also names any vacant site, and a distance from the defect is from the nearest of that site and its H. r²SCAN and LAK are meta-GGAs, and HSE06 is a screened hybrid. A quadrupole coupling, as NMR sees it, is C_Q = eQV_zz/h, where V_zz is the largest principal value in size of the electric field gradient at the nucleus, with the atoms at rest and no spin. η is that tensor's asymmetry, from 0 to 1, and near 1 the sign of C_Q means little. Q is 2.85783 for ²H, −25.58 for ¹⁷O, 772 for ¹¹⁵In, 107 for ⁷¹Ga and 122 for ⁶⁷Zn, in mb (Pyykkö, Mol. Phys. 116, 1328, 2018), the last good to 8%. The cores are frozen, so their polarisation is left out. The atoms described are any H, any hydroxyl's O, the nearest metal to any H on metal and, where electrons are trapped, the nearby metal or pair of metals whose spheres gain most s electrons in r²SCAN. Beside an H, those must also match the metals that hold the electrons in our DFT code. If that leaves no O or no metal, the most changed one is added, which is that within 4 Å whose 1s level the defect moves most, up or down. In, Ga and Zn count as bonded to O within 2.65, 2.35 and 2.5 Å, and to H within 2.45, 2.2 and 2.25, and H to O within 1.3.", "film's_making": "The film is modelled by 8 cubic, periodic and stoichiometric cells of 180 atoms, with no surface and no hydrogen of their own. A learned potential cooled each from a melt, at 10 K/ps from 1,900 to 700 K, at no pressure. r²SCAN relaxed the cells to zero pressure, though a cube keeps a shear stress of about 1 GPa, and aged them: it put a vacancy (neutral, and +2) or a proton at each O, or a hydride beside each metal atom, relaxed, undid that and relaxed again, and kept any form that was over 0.04 eV lower with no O–O or metal–metal bond. A wider search can still find lower ones. A sputtered or ALD film isn't made so, and its structure may differ.", "known_errors": "Against PySCF's r²SCAN with all electrons in 11 small molecules, the gradients at In, Ga and Zn were on average 10 to 12% too small with the usual potentials, and 2 to 4% with semicore ones, which free the next s and p shells. With either they were about 4% too small at O, and 3% too large at H. In four cells of amorphous InGaZnO₄, semicore potentials raised In's by 10%, Ga's by 9% and Zn's by 4%. No value here is corrected for that. In five defects' cells with the usual potentials, a cutoff of 600 eV or four k-points moved an element's in r²SCAN by under 1% on average. No larger cell was tried, and no second code has repeated a film.", "lab_check": "Against seven measured couplings of Zn, Ga and O in crystalline oxides and hydroxides, r²SCAN's median miss was 20%, which misses our bar of 15%, LAK's 20% and HSE06's 18%. r²SCAN's were 20 to 26% too small at three Ga, 43% at the one Zn, and up to 17% too large at three O. With semicore potentials, which we tried afterwards, its median miss was 18%. We found none at In or H, or in a film.", "series": "Quadrupole couplings: oxygen vacancies in amorphous Ga₂O₃", "cell": {"name": "cell 1, site 108", "atoms_with_no_defect": "Ga72 O108", "side_Å": 12.95, "film's_density_g/cm³": 5.26}, "charge": "0", "metals_about_the_vacant_site_in_the_perfect_film": "Ga3", "atoms_within_4_Å_of_the_defect_or_described_below,_by_their_numbers_in_this_cell,_xyz_in_Å": "the vacant site: 0.00 0.00 0.00; Ga 56: -1.05 -0.04 -0.46; Ga 55: 0.32 -0.68 1.48; O 98: -0.40 0.99 -1.97; O 148: 1.93 0.62 1.54; Ga 28: 1.38 1.36 -1.72; O 73: -2.54 0.81 0.40; O 161: -1.70 -1.59 -1.42; O 108: 1.08 2.68 -0.44; O 160: -1.86 -1.40 1.91; O 93: 0.90 -2.71 -1.10; O 91: 2.04 -0.25 -2.34; Ga 33: 1.49 2.42 1.33; O 89: 0.99 -2.49 1.65; O 149: -0.04 -0.10 3.26; Ga 1: -2.68 0.19 2.20; Ga 21: -0.89 -3.26 -1.17; Ga 62: 1.95 -3.32 0.28; Ga 34: 1.73 -2.17 -2.74", "nuclei": [{"nucleus": "¹⁷O of atom 160", "is": "the most changed O within 4 Å", "neighbours_(and_how_many_O_each_metal_has)": "Ga at 1.80 Å (4 O), Ga at 1.82 Å (4 O), Ga at 2.34 Å (4 O)", "from_the_defect_Å": 3.01, "in_the_perfect_film": "Ga at 1.84 Å (4 O), Ga at 1.86 Å (4 O), Ga at 2.03 Å (5 O)", "moved_from_there_Å": 0.18, "in_the_perfect_film_in_r²SCAN": {"C_Q_MHz": 6.55, "η": 0.3}, "C_Q_MHz": {"r²SCAN": 5.57, "LAK": 5.19, "HSE06": 5.75}, "η": {"r²SCAN": 0.72, "LAK": 0.73, "HSE06": 0.75}}, {"nucleus": "⁷¹Ga of atom 56", "is": "a metal with a share of the trapped electrons", "neighbours": "O at 1.93, 1.93 and 1.94 Å; nearest metal Ga at 2.46 Å", "from_the_defect_Å": 1.14, "in_the_perfect_film": "O at 1.89, 1.90, 1.90, 1.93 and 2.01 Å; nearest metal Ga at 2.72 Å", "moved_from_there_Å": 0.81, "s_electrons_gained_in_r²SCAN": 0.13, "in_the_perfect_film_in_r²SCAN": {"C_Q_MHz": 11.8, "η": 0.29}, "C_Q_MHz": {"r²SCAN": -16.2, "LAK": -17.7, "HSE06": -17.1}, "η": {"r²SCAN": 0.54, "LAK": 0.49, "HSE06": 0.52}}, {"nucleus": "⁷¹Ga of atom 55", "is": "a metal with a share of the trapped electrons", "neighbours": "O at 1.90, 1.94, 2.07 and 2.34 Å; nearest metal Ga at 2.46 Å", "from_the_defect_Å": 1.66, "in_the_perfect_film": "O at 1.81, 1.86, 1.88, 2.03 and 2.25 Å; nearest metal Ga at 3.07 Å", "moved_from_there_Å": 0.23, "s_electrons_gained_in_r²SCAN": 0.12, "in_the_perfect_film_in_r²SCAN": {"C_Q_MHz": 21.5, "η": 0.89}, "C_Q_MHz": {"r²SCAN": -25.7, "LAK": -27.3, "HSE06": -26.7}, "η": {"r²SCAN": 0.55, "LAK": 0.54, "HSE06": 0.55}}], "other_atoms_within_4_Å": {"columns": "the atom (and its neighbours), its distance from the defect in Å, C_Q in MHz in the perfect film in r²SCAN, the same here in r²SCAN, LAK and HSE06, and η here in r²SCAN", "rows": ["O 98 (Ga3) 2.24 5.29 6.41 5.93 6.63 0.59", "O 148 (Ga3) 2.55 5.01 5.46 5.07 5.67 0.22", "Ga 28 (4 O) 2.59 -25.5 30.6 30.5 31.6 0.64", "O 73 (Ga3) 2.70 5.14 5.77 5.36 5.92 0.30", "O 161 (Ga3) 2.72 6.11 6.62 6.20 6.82 0.29", "O 108 (Ga3) 2.92 6.82 6.66 6.33 6.75 0.32", "O 93 (Ga3) 3.06 6.04 5.75 5.39 5.92 0.24", "O 91 (Ga3) 3.11 5.74 5.99 5.65 6.15 0.94", "Ga 33 (4 O) 3.13 -12.9 -12.8 -12.8 -13.2 0.46", "O 89 (Ga3) 3.15 6.12 6.15 5.85 6.32 0.42", "O 149 (Ga3) 3.26 6.84 6.71 6.38 6.86 0.10", "Ga 1 (4 O) 3.47 19.2 23.3 23.2 24.0 0.78", "Ga 21 (4 O) 3.57 14.5 17.3 17.2 17.7 0.54", "Ga 62 (4 O) 3.86 -13.5 -13.5 -13.4 -13.9 0.50", "Ga 34 (5 O) 3.90 9.3 10.9 11.0 11.3 0.45"]}, "run_times": ["r²SCAN ground state, with core levels and field gradients, in VASP, 2 runs (179 to 180 atoms): 492 to 560 s each on 16 vCPUs (AMD EPYC).", "LAK ground state, with core levels and field gradients, in VASP (179 atoms): 721 s on 16 vCPUs (AMD EPYC).", "HSE06 ground state, with core levels and field gradients, in VASP (179 atoms): 2,767 s on 16 vCPUs (Intel Xeon)."]}